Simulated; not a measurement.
{"film": "amorphous In–Ga–Zn oxide (In:Ga:Zn = 2:1:3)", "defect": "one added H", "method": "Plane-wave PAW DFT in VASP 6.6.1, with the potentials In_d, Ga_d_GW, Zn, O and H, at 450 eV, in a periodic amorphous cell of about 72 metal atoms, made self-consistent at the one k-point (¼, ¼, ¼). Each run begins with a rough one in PBEsol, which in a charged cell gives a BRMIX warning, as it starts from neutral atoms. Every run is a single point at a structure that r²SCAN relaxed in our DFT code, in a cell that a learned potential had quenched. A defect's structure is a minimum from a search about one site. It needn't be the lowest there, nor its charge the stable one. The cell has one defect for about 100 O, and a uniform background cancels any charge. Its O are matched to the perfect film's by the least movement, which also names any vacant site, and a distance from the defect is from the nearest of that site and its H. r²SCAN and LAK are meta-GGAs, and HSE06 is a screened hybrid. A quadrupole coupling, as NMR sees it, is C_Q = eQV_zz/h, where V_zz is the largest principal value in size of the electric field gradient at the nucleus, with the atoms at rest and no spin. η is that tensor's asymmetry, from 0 to 1, and near 1 the sign of C_Q means little. Q is 2.85783 for ²H, −25.58 for ¹⁷O, 772 for ¹¹⁵In, 107 for ⁷¹Ga and 122 for ⁶⁷Zn, in mb (Pyykkö, Mol. Phys. 116, 1328, 2018), the last good to 8%. The cores are frozen, so their polarisation is left out. The atoms described are any H, any hydroxyl's O, the nearest metal to any H on metal and, where electrons are trapped, the nearby metal or pair of metals whose spheres gain most s electrons in r²SCAN. Beside an H, those must also match the metals that hold the electrons in our DFT code. If that leaves no O or no metal, the most changed one is added, which is that within 4 Å whose 1s level the defect moves most, up or down. In, Ga and Zn count as bonded to O within 2.65, 2.35 and 2.5 Å, and to H within 2.45, 2.2 and 2.25, and H to O within 1.3.", "film's_making": "The film is modelled by 7 cubic, periodic and stoichiometric cells of 162 atoms, with no surface and no hydrogen of their own. A learned potential cooled each from a melt, at 10 K/ps from 1,900 to 700 K, at no pressure. 3 more of this film's cells were dropped for beginning to crystallise. r²SCAN relaxed the cells to zero pressure, though a cube keeps a shear stress of about 1 GPa, and aged them: it put a vacancy (neutral, and +2) or a proton at each O, or a hydride beside each metal atom, relaxed, undid that and relaxed again, and kept any form that was over 0.04 eV lower with no O–O or metal–metal bond. A wider search can still find lower ones. A sputtered or ALD film isn't made so, and its structure may differ.", "known_errors": "Against PySCF's r²SCAN with all electrons in 11 small molecules, the gradients at In, Ga and Zn were on average 10 to 12% too small with the usual potentials, and 2 to 4% with semicore ones, which free the next s and p shells. With either they were about 4% too small at O, and 3% too large at H. In four cells of amorphous InGaZnO₄, semicore potentials raised In's by 10%, Ga's by 9% and Zn's by 4%. No value here is corrected for that. In five defects' cells with the usual potentials, a cutoff of 600 eV or four k-points moved an element's in r²SCAN by under 1% on average. No larger cell was tried, and no second code has repeated a film.", "lab_check": "Against seven measured couplings of Zn, Ga and O in crystalline oxides and hydroxides, r²SCAN's median miss was 20%, which misses our bar of 15%, LAK's 20% and HSE06's 18%. r²SCAN's were 20 to 26% too small at three Ga, 43% at the one Zn, and up to 17% too large at three O. With semicore potentials, which we tried afterwards, its median miss was 18%. We found none at In or H, or in a film.", "series": "Quadrupole couplings: added H atoms in amorphous In–Ga–Zn oxide (In:Ga:Zn = 2:1:3)", "cell": {"name": "cell 5, site 73", "atoms_with_no_defect": "In24 Ga12 Zn36 O90", "side_Å": 12.71, "film's_density_g/cm³": 6.06}, "charge": "−1", "hydrogen_is": "H on metal", "atoms_within_4_Å_of_the_defect_or_described_below,_by_their_numbers_in_this_cell,_xyz_in_Å": "H 162: 0.00 0.00 0.00; Zn 58: 0.83 -1.05 -1.30; In 8: -0.62 -1.29 1.22; Zn 46: 0.55 1.67 1.12; Zn 59: -1.59 1.13 -0.95; O 110: -0.91 -0.28 -2.15; O 77: -0.23 2.34 -0.46; O 102: 1.17 -0.17 2.13; O 86: 0.36 -2.59 -0.12; O 142: 2.67 -0.29 -0.50; O 90: -1.95 0.21 1.97; O 73: -2.42 -2.15 0.12; In 10: 3.10 0.25 1.46; O 101: -3.43 0.43 -0.38; O 138: 2.43 2.26 1.37; In 13: -2.79 -1.34 -1.88; O 81: 1.23 -1.42 -3.20; Zn 52: 1.18 3.06 -1.76; In 4: 0.21 0.72 -3.65; O 128: -0.60 -2.22 3.07; O 115: 0.21 2.32 3.05; O 154: 2.06 1.48 -2.91; Ga 34: 0.76 0.64 3.74", "about_this_form": ["This form came from a search for H on metal, which usually isn't the lowest at this charge: in r²SCAN a hydroxyl beside a metal–metal bond is often lower.", "The film doesn't go back once this defect is undone, so its changes include a lasting rearrangement."], "nuclei": [{"nucleus": "²H of atom 162", "is": "an H on metal", "neighbours_(and_how_many_O_each_metal_has)": "Zn at 1.87 Å (4 O), In at 1.88 Å (5 O), Zn at 2.08 Å (4 O), Zn at 2.17 Å (4 O); nearest O at 2.35 and 2.40 Å", "C_Q_MHz": {"r²SCAN": -0.026, "LAK": -0.027, "HSE06": -0.027}, "η": {"r²SCAN": 0.75, "LAK": 0.75, "HSE06": 0.66}}, {"nucleus": "¹⁷O of atom 90", "is": "the most changed O within 4 Å", "neighbours_(and_how_many_O_each_metal_has)": "Ga at 1.89 Å (5 O), In at 2.15 Å (5 O), In at 2.16 Å (6 O)", "from_the_defect_Å": 2.78, "in_the_perfect_film": "Ga at 1.92 Å (5 O), Zn at 2.03 Å (5 O), In at 2.13 Å (5 O)", "moved_from_there_Å": 0.84, "in_the_perfect_film_in_r²SCAN": {"C_Q_MHz": 4.31, "η": 0.63}, "C_Q_MHz": {"r²SCAN": -3.66, "LAK": -3.49, "HSE06": -3.78}, "η": {"r²SCAN": 0.38, "LAK": 0.34, "HSE06": 0.42}}, {"nucleus": "⁶⁷Zn of atom 58", "is": "the nearest metal to an H on metal", "neighbours": "O at 1.98, 2.00, 2.08 and 2.14 Å; H at 1.87 Å; nearest metal In at 2.92 Å", "from_the_defect_Å": 1.86, "in_the_perfect_film": "O at 1.94, 1.97, 2.03 and 2.04 Å; nearest metal Zn at 2.94 Å", "moved_from_there_Å": 0.22, "in_the_perfect_film_in_r²SCAN": {"C_Q_MHz": 19.7, "η": 0.76}, "C_Q_MHz": {"r²SCAN": -15.6, "LAK": -16.0, "HSE06": -16.3}, "η": {"r²SCAN": 0.55, "LAK": 0.56, "HSE06": 0.53}}], "other_atoms_within_4_Å": {"columns": "the atom (and its neighbours), its distance from the defect in Å, C_Q in MHz in the perfect film in r²SCAN, the same here in r²SCAN, LAK and HSE06, and η here in r²SCAN", "rows": ["In 8 (5 O and 1 H, was 5 O) 1.88 160 234 234 247 0.66", "Zn 46 (4 O and 1 H, was 4 O) 2.08 -29.4 -26.2 -26.6 -27.3 0.38", "Zn 59 (4 O and 1 H, was 5 O) 2.17 12.0 -18.0 -18.2 -18.7 0.63", "O 110 (In2Zn2) 2.35 -3.38 -4.20 -4.05 -4.46 0.10", "O 77 (Zn4) 2.40 1.85 2.02 2.00 2.03 0.17", "O 102 (In2GaZn) 2.44 2.76 -3.28 -3.14 -3.42 0.67", "O 86 (In2GaZn, was InGaZn) 2.62 4.87 3.47 3.18 3.62 0.53", "O 142 (In2Zn2) 2.73 -2.84 -2.81 -2.67 -2.91 0.89", "O 73 (In3Zn) 3.24 0.81 -0.98 -0.95 -1.01 0.77", "In 10 (4 O) 3.44 -275 -284 -281 -303 0.69", "O 101 (InGaZn2, was In2GaZn2) 3.48 0.90 -1.59 -1.51 -1.69 0.94", "O 138 (In2Zn2) 3.59 3.29 3.20 3.04 3.39 0.34", "In 13 (6 O) 3.62 77 71 70 73 0.05", "O 81 (InZn3) 3.71 -1.27 1.73 1.63 -1.75 0.99", "Zn 52 (5 O) 3.72 17.6 17.5 17.9 17.5 0.28", "In 4 (6 O) 3.73 -183 215 214 226 0.66", "O 128 (In2Zn2) 3.83 3.43 2.38 2.30 2.48 0.81", "O 115 (In2GaZn) 3.84 -1.86 1.84 1.77 1.94 0.89", "O 154 (In3Zn) 3.86 2.62 2.64 2.44 2.85 0.32", "Ga 34 (4 O) 3.87 18.9 16.3 16.3 17.2 0.72"]}, "run_times": ["r²SCAN ground state, with core levels and field gradients, in VASP, 2 runs (162 to 163 atoms): 581 to 600 s each on 16 vCPUs (AMD EPYC).", "LAK ground state, with core levels and field gradients, in VASP (163 atoms): 918 s on 16 vCPUs (Intel Xeon).", "HSE06 ground state, with core levels and field gradients, in VASP (163 atoms): 3,689 s on 16 vCPUs (AMD EPYC)."]}